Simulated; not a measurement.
{"formula": "C6H4N2O4", "space_group": "P2_1/c", "property": "refractive index and optical absorption", "method": {"name": "r²SCAN+rVV10 by independent particles, moved to HSE06's gap, without excitons, local fields, phonons or spin–orbit coupling", "program": "dft", "known_error": "In our tests on three crystals of molecules or rare-gas atoms the refractive index was 6 to 9% too high, partly because their relaxed cells are denser than the measured ones."}, "notes": ["Local fields, which are strong in a molecule or a molecular ion, would lower the index most along its bonds, and can halve the birefringence, though they hardly changed a carbonate's.", "The onsets rest on HSE06's gap, which is too narrow in such crystals, and leave out excitons, which lower a real edge and so take back much of that error, or reverse it. In our two tests, that gap lay 0.3 and 0.4 eV above the measured edge of absorption.", "Coordinates of k are in the reciprocal axes of the conventional cell.", "The remaining notes are on the crystal's structure and ground state.", "In a crystal of molecules, the gap in r²SCAN+rVV10 was typically 35 to 45% narrower than by G₀W₀ in our tests."], "structure": {"cell": {"a": 5.616, "b": 5.323, "c": 11.836, "beta": 115.97}, "sites": [["C", "4e", 0.0237, 0.1928, 0.4314], ["C", "4e", 0.2256, 0.589, 0.1038], ["C", "4e", 0.2499, 0.109, 0.5337], ["H", "4e", 0.3951, 0.6599, 0.1845], ["H", "4e", 0.4388, 0.1989, 0.5583], ["O", "4e", 0.1539, 0.5037, 0.7225], ["O", "4e", 0.2727, 0.0317, 0.8766], ["N", "4e", 0.0496, 0.0994, 0.8564]], "relaxed_in": "r²SCAN+rVV10", "starting_structure": "a measured one from the Crystallography Open Database"}, "values": {"refractive_index_at_long_wavelengths": 1.86, "electronic_permittivity": 3.48, "refractive_index_at_589_nm": 1.95, "refractive_index_at_589_nm_by_polarisation": {"at 5° from c": 1.81, "along b": 1.9, "nearly perpendicular to the bc plane": 2.12}, "birefringence_at_long_wavelengths": 0.306, "birefringence_at_589_nm": 0.318, "abbe_number": 13, "onset_of_direct_absorption_at_1_per_μm_eV": 3.51, "onset_above_band_gap_eV": 0.02, "onset_of_direct_absorption_at_10_per_μm_eV": 3.74, "direct_absorption_at_589_nm_per_μm": 0, "efficiency_of_an_ideal_solar_cell_0.5_μm_thick_by_direct_absorption_percent": 1.2}, "ground_state": {"method": "r²SCAN+rVV10", "program": "dft", "energy_above_hull_meV_per_atom": 597, "magnetic_order": "none"}, "notes_on_the_results": {"notes": ["Every transition is moved up by 0.82 eV, which makes the least direct gap 3.51 eV, as in HSE06. That is also its band gap, to within 0.02 eV.", "The transition across r²SCAN+rVV10's least direct gap, at the zone-boundary point k = (0.5, 0.5, −0.5), is weak: its Kane energy 2|p|²/m is 0.23 eV, as a mean over polarisations. Several states lie at each end, and the Kane energy is summed over those at one end. The first transition at that point whose mean Kane energy is 1 eV or more lies 0.26 eV higher.", "Some polarisation reaches 1 per μm at 3.51 eV, and at 3.68 eV all of them do, a spread of 0.17 eV. The first polarisation lies nearly perpendicular to the bc plane and the last along c, 86° apart.", "Up to 11 eV, the mean ε₂, smoothed by 0.1 eV, has 5 peaks, of which the lowest in energy and the most prominent are 4.0 at 4.2 eV, 3.9 at 5.1 eV, 6.2 at 6.2 eV and 3.1 at 7.3 eV."]}, "run_times": {"this_property": ["HSE06 single point with band energies (32 atoms, 32 k-points, bands at 5 k-points): 25 s on 16 vCPUs (AMD EPYC).", "r²SCAN+rVV10 single point with independent-particle optics (32 atoms, 60 k-points, 30-point k-mesh for the optics, 140 bands, k·p interpolation between the k-points): 48 s on 16 vCPUs (Intel Xeon).", "r²SCAN+rVV10 single point with independent-particle optics (32 atoms, 60 k-points, 1 k-point for the optics, 46 empty bands): 15 s on 16 vCPUs (AMD EPYC).", "Together these used 23 vCPU-minutes."]}}